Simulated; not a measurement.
{"formula": "TiCo2Al3", "space_group": "P4/mmm", "property": "barrier to an atom's migration", "of": {"atom": "Al", "mechanism": "vacancy", "path": "the easiest"}, "method": {"name": "a search for hops in the learned potential PET-OMat, which gave no path to be calculated in r²SCAN", "program": "UPET 0.3.1 and ASE 3.30", "known_error": "For vacancies in eight pure metals in our tests, plain r²SCAN missed measured barriers by 0.12 eV on average."}, "notes": ["Within one search, any second potential only recalculates the energies, with no atom moved, and its figures aren't given here.", "The remaining notes are on the crystal's structure and ground state.", "r²SCAN puts the magnetic metals Cr, Fe and Co too low in energy beside many of their compounds, so one that has been made can seem unstable, most of all where that element is among its competing phases.", "r²SCAN can give a metal moments that are too large, or that the real one lacks, and can choose the wrong order."], "caution": "Some of these results are doubtful; see the notes after them.", "values": {"barrier_eV": null}, "structure": {"cell": {"a": 2.837, "c": 9.638}, "sites": [["Ti", "1a", 0, 0, 0], ["Co", "2g", 0, 0, 0.352], ["Al", "1d", 0.5, 0.5, 0.5], ["Al", "2h", 0.5, 0.5, 0.2065]], "relaxed_in": "r²SCAN", "starting_structure": "a calculated one from the Alexandria database"}, "ground_state": {"method": "r²SCAN", "program": "dft", "energy_above_hull_meV_per_atom": 40, "magnetic_order": "antiferromagnetic"}, "notes_on_the_results": {"notes": ["No barrier is given, since in the learned potential PET-OMat an atom of Co leaves its own site and fills the vacancy, which is then no longer one of Al.", "The search ran in the learned potential PET-OMat, in a supercell of 72 atoms that repeats every 10.2 Å, with the crystal's lattice held. The vacancy and its saddles were then relaxed again in a cell of 288 atoms (15.2 Å), whose energies are given.", "The vacancy can rest in several forms. The lowest turned up only along one of the paths, and is at Al2 (1 atom of Co has moved 2.5 Å). Another, which is 0.66 eV higher, is at Al2. Another, which is 0.99 eV higher, is at Al1.", "Energies are counted from the vacancy's lowest form. The vacancy's lowest hops are one from Al2 to Al2, of 2.84 Å along a, with its saddle at 2.48 eV; one from Al2 to Al1, of 2.83 Å along c, at 2.93 eV; one from Al1 to Al1, of 2.84 Å along a, at 3.08 eV; one from Al2 to Al1, of 4.91 Å, at 5.52 eV; one from Al1 to Al1, of 4.01 Å along ⟨110⟩, at 6.43 eV. Of 10 candidate hops, 7 were followed to a saddle. The search dropped 3 of the 10 beforehand, for lying over about 5 eV halfway or for sliding to another resting place.", "As the potential relaxes them, without DFT, the hops that it followed to a saddle cross the crystal in the ab plane at 2.48 eV, which fails a check and may be far off. That figure doesn't count as a value. Every barrier, place, length and energy here, but the perfect crystal's, comes from structures that the learned potential relaxed and DFT didn't.", "The remaining notes are on the crystal's structure and ground state.", "In its magnetic order, a distortion strains the crystal by up to 0.8%, which is averaged out in the structure that is given."]}, "run_times": {"this_property": ["The learned potential PET-OMat, relaxations and nudged elastic bands for a vacancy's hops, then single points of the smaller cell in MACE-MPA-0 (71 atoms, at least 7 paths, minima and saddles relaxed again with 287 atoms): 57 min on 16 vCPUs (AMD EPYC)."]}}